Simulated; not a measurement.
{"step": "Al(C2H5)(hfac)* → Al(C2H5)* + hfac*", "abbreviations": {"hfac": "hexafluoroacetylacetonate, C5HO2F6"}, "face": "η₂-CuAl(001)", "about": "Part of a network of reactions for the thermal atomic layer deposition of CuAl on itself. The slab was cut from the crystal at rev-vdW-DF2's lattice (a = 12.064, b = 4.085, c = 6.914 Å), and is 11.3 Å thick, with its lowest 70% of atoms held and Al and Cu outermost. That cell is monoclinic, with β = 124.9°. In rev-vdW-DF2 it had the lowest surface energy of 43 endings of 6 low-index faces that aren't polar, each in its smallest cell, at chemical potentials midway between those of the film's equilibria with its two neighbouring solids. In rev-vdW-DF2's tests of this slab with Cl, CO and an adatom, a finer k-mesh than the energies' moved an energy of adsorption by up to 0.02 eV (1.6%), a wider cell (where the site was the same) by 0.01 eV (1.1%), and more held layers by 0.05 eV (3.6%), where the percentages are of those energies' mean size. The film is taken to be this form of the crystal, though it may grow in another, or be amorphous.", "method": "Plane-wave PAW DFT in our DFT code. rev-vdW-DF2 made the structures and vibrations, from starts that learned potentials proposed, and r²SCAN+rVV10, optB88-vdW and RPBE are single points on those structures. optB88-vdW is close kin to rev-vdW-DF2, so their agreement shows little, and RPBE has no dispersion, so it binds large fragments too weakly. A star marks what is adsorbed. Each fragment is alone in its cell on a clean face, where a film that grows is crowded and rough. Energies are electronic, with no zero-point energy unless they say so. The slab is Al72Cu66, with its lowest 96 atoms held, in a cell of 1.48 nm² by 30 Å, with a dipole correction. Its k-mesh is 2×2 shifted for structures and 3×3 shifted for energies, which are extrapolated from a Gaussian smearing of 0.2 eV. Each energy had a search for lower electronic states. rev-vdW-DF2's also tested for a magnet, and the other methods have spin only where it found one. Wavenumbers are with the slab held still, so by the reduced mass the stretch of a bond to one of its atoms is too low, by up to about half where that atom is much the lighter. Reactants and products are each at their lowest found, and apart, from runs that aren't among those timed here. Atoms count as bonded within 1.22 times the sum of their covalent radii plus 0.1 Å, and hollows of different stacking aren't told apart.", "search": "The learned potential PET-MAD began 32 scans, and refined the lowest, which it also tried at 24 other places. Another learned potential climbed from 32 copies of the lowest tops. DFT tried 1 of the lowest paths, and a lower one may exist. Moves between sites and conformers are taken to be faster than the step. One calculator jumped between all these structures, which is the likely cause of any warning on its trajectory's energy.", "known_errors": ["Against 15 barriers of small molecules on Ru, Rh, Ir and NiAl, derived from measurements (three are those of functionals that match molecular beams, one of them RPBE), the mean absolute error was 0.41 eV (46% of the mean size) in rev-vdW-DF2, 0.50 (55%) in r²SCAN+rVV10, 0.35 (39%) in optB88-vdW and 0.16 (18%) in RPBE. On average rev-vdW-DF2 put the 7 from the gas 0.56 eV (77%) too low, the 5 splittings on the surface 0.29 eV (31%) too low and the 3 recombinations 0.28 eV (22%) too high. In rev-vdW-DF2, 29 differences between them of over 0.2 eV (0.87 on average) were 58% off, and 86% had the right sign. So rev-vdW-DF2 missed our pass mark (0.2 eV and 25%, with differences under 50% off and 85% right in sign). RPBE met it. Trends between faces are barely tested. No measured case had a halogen, a precursor or a large ligand, or was on Mo or a silicide.", "In all 26 whole reactions that were checked against tabulated enthalpies (of metal halides, carbonyls and RuO₄), all four methods put the way from the gaseous precursor to the film too far uphill, by a mean 1.6 to 1.9 eV a molecule (47% to 57% of the mean size). Their spread doesn't show this error, and how it's shared among the steps is unknown.", "A random 162 steps were searched again on PET-MAD alone, about three times as hard and from another seed. In rev-vdW-DF2 its top was over 0.1 eV lower (about 14% of a typical barrier) in 24, and that much higher in 11. Only 10 of the lower ones were converged saddles that lead to the products, and those were at most 0.5 eV lower.", "As a test of the program alone, VASP made r²SCAN+rVV10 single points on the same structures for 1099 steps of smaller fragments without spin. Its barriers differed from our DFT code's by a mean 0.004 eV (0.6% of their mean size), and by at most 0.03."], "outcome": "On the lowest proposed path DFT couldn't converge this step's saddle, so the barrier is only an estimate, which may be too high or too low. The top is no stationary point: DFT relaxed it with its reacting coordinates held where PET-MAD's path was highest, and with springs on any other bond within the adsorbate that was about to part. Its distances from the slab were held too, as a first relaxation slid away from that point or was otherwise unsound. ", "reaction_energy_eV": {"rev-vdW-DF2": 1.18, "r²SCAN+rVV10": 1.54, "optB88-vdW": 1.13, "RPBE": 0.83, "range": "0.71 eV, 61% of their mean size (0.41 eV without RPBE)", "signs": "agree"}, "in_rev-vdW-DF2": {"apart": {"Al(C2H5)(hfac)*": "Al to 2 Al and 1 Cu; O to 1 Al (×2); C to 1 Al", "Al(C2H5)*": "Al to 3 Al and 1 Cu", "hfac*": "O to 1 Al (×2); C to 1 Al"}, "at_the_top": {"bonds_to_the_slab_Å": {"Al1–Cu(s)": [2.31], "Al1–Al(s)": [2.6], "O9–Al(s)": [1.77], "C13–Al(s)": [2.17], "O14–Al(s)": [1.78], "F21–Al(s)": [2.0]}, "own_bonds_Å": {"Al1–C2": 1.97, "C2–C5": 1.54, "O9–C10": 1.34, "C10–C11": 1.37, "C11–C13": 1.46, "C13–O14": 1.39, "C13–C15": 1.52, "C15–F16": 1.35, "C15–F17": 1.39, "C15–F18": 1.36, "C10–C19": 1.46, "C19–F20": 1.32, "C19–F21": 1.66, "C19–F22": 1.32}, "bader_charge_e": -2.03, "bader_charges_e": {"Al1": 1.24, "C2": -0.68, "C5": 0.04, "O9": -1.35, "C10": 0.66, "C11": -0.08, "C13": 0.16, "O14": -1.32, "C15": 1.67, "F16": -0.62, "F17": -0.67, "F18": -0.65, "C19": 1.49, "F20": -0.63, "F21": -0.71, "F22": -0.62}, "work_function_eV": {"clean": 4.1, "with_it": 4.33}, "d_band_centre_of_the_bonded_atoms_when_clean_eV": -3.42, "largest_move_of_a_slab_atom_Å": 0.42, "wavenumbers_cm-1": "317i 47i 27 48 53 57 63 72 79 93 105 109 133 177 179 179 201 208 225 249 269 285 305 323 344 374 427 468 480 505 552 588 594 604 616 643 676 702 795 830 876 897 928 969 972 1011 1069 1092 1156 1171 1196 1208 1218 1306 1354 1365 1386 1444 1452 1568 2921 2934 2965 2987 3021 3085", "structure_Å": "Al1 0.00 0.00 1.92; C2 -0.23 0.60 3.78; H3 -0.76 1.57 3.72; H4 0.76 0.80 4.22; C5 -1.02 -0.41 4.63; H6 -0.51 -1.38 4.69; H7 -1.15 -0.03 5.66; H8 -2.02 -0.59 4.22; O9 -3.22 1.25 1.92; C10 -4.28 0.72 2.54; C11 -4.58 -0.61 2.63; H12 -5.51 -0.86 3.15; C13 -3.91 -1.77 2.03; O14 -2.53 -1.77 1.81; C15 -4.26 -3.04 2.79; F16 -3.80 -3.01 4.06; F17 -3.67 -4.16 2.23; F18 -5.59 -3.28 2.85; C19 -5.15 1.70 3.17; F20 -6.25 1.29 3.77; F21 -5.75 2.71 2.00; F22 -4.55 2.64 3.89; Al(s) 1.34 -1.33 0.13; Cu(s) -0.79 0.12 -0.25; Al(s) -2.84 1.53 0.21; Al(s) -4.98 -1.41 0.19; Al(s) -1.68 -2.21 0.31; Al(s) -6.33 2.47 0.10"}}, "notes": ["Whatever has over nine atoms other than H is in a wider cell than the rest. Each energy is taken against its own cell's clean slab.", "Past the top further bonds part, to give Al(C2H5)* + CF2C(O)CHC(CF3)O* + F*, so the path doesn't end at the equation's products, and any backward rate follows only from detailed balance."], "run_times": ["a search for a fragment's poses with the learned potential PET-MAD (160 atoms): 1,475 s on 16 vCPUs (AMD EPYC).", "a search for a step's saddles with the learned potential PET-MAD (160 atoms): 5,387 s on 16 vCPUs (Intel Xeon).", "rev-vdW-DF2 search for a saddle and its ends in our DFT code, with the learned potential PET-MAD choosing the steps, 2 runs (160 atoms): 2,883 to 6,660 s each on 16 vCPUs (AMD EPYC, Intel Xeon).", "rev-vdW-DF2 relaxation of a slab in our DFT code (138 atoms): 83 s on 16 vCPUs (AMD EPYC).", "rev-vdW-DF2 single point on a slab in our DFT code, with a search for lower electronic states, 3 runs (138 to 160 atoms): 58 to 892 s each on 16 vCPUs (AMD EPYC, Intel Xeon).", "r²SCAN+rVV10 single point on a slab in our DFT code, with a search for lower electronic states, 2 runs (138 to 160 atoms): 311 to 678 s each on 16 vCPUs (AMD EPYC, Intel Xeon).", "optB88-vdW single point on a slab in our DFT code, with a search for lower electronic states, 2 runs (138 to 160 atoms): 145 to 238 s each on 16 vCPUs (AMD EPYC, Intel Xeon).", "RPBE single point on a slab in our DFT code, with a search for lower electronic states, 2 runs (138 to 160 atoms): 112 to 166 s each on 16 vCPUs (AMD EPYC, Intel Xeon).", "searches for saddles and their ends with a learned potential, and not DFT (160 atoms): 34 s on one shared H100.", "rev-vdW-DF2 relaxation of a held top in our DFT code, with the learned potential PET-MAD choosing the steps (160 atoms): 185 s on 16 vCPUs (AMD EPYC).", "rev-vdW-DF2 force constants of an adsorbate by finite differences in our DFT code, 4 runs (160 atoms): 976 to 2,795 s each on 16 vCPUs (AMD EPYC)."]}